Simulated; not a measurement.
{"formula": "BiSbO4", "space_group": "C2/c", "property": "the optical frequencies, with the atoms that move in each", "method": {"name": "lattice dynamics at Γ, starting from the crystal as relaxed in r²SCAN0", "program": "our DFT code", "run_in": "r²SCAN0", "as_run": ["Our DFT code calculated the vibrations at Γ by perturbation theory in r²SCAN0, for the relaxed crystal. The force constants come from a coarser k-mesh than usual, and are corrected by the change that r²SCAN shows between the two."], "in_general": "The harmonic frequencies at the zone centre of the primitive cell are calculated in the ground state's own method and magnetic order, for a metal or an insulator. They leave out the longitudinal shift, anharmonicity and the rest of the zone, so they can't show that a crystal is stable. Against 15 or more crystals' measurements, r²SCAN's and HSE06's highest frequency was typically 2 or 3% off, more if soft. Our DFT code gives the force constants, or VASP the forces on displaced atoms, from which our own scripts take them. The scripts impose the crystal's symmetry and the acoustic sum rule, and find the modes."}, "notes": ["Our DFT code calculated the vibrations at Γ by perturbation theory in r²SCAN0, for the relaxed crystal. The force constants come from a coarser k-mesh than usual, and are corrected by the change that r²SCAN shows between the two."], "structure": {"cell": {"a": 11.991, "b": 4.871, "c": 5.46, "beta": 104.71}, "sites": [["Bi", "4e", 0, 0.2349, 0.25], ["Sb", "4c", 0.25, 0.25, 0], ["O", "8f", 0.0966, 0.0913, 0.9609], ["O", "8f", 0.19, 0.4621, 0.6861]], "relaxed_in": "r²SCAN0", "starting_structure": "a measured one from the Crystallography Open Database"}, "values": {"lowest_optical_vibration_at_Γ_in_cm⁻¹": 63, "highest_vibration_at_Γ_without_the_longitudinal_shift_in_cm⁻¹": 835}, "notes_on_the_results": {"notes": ["Optical vibrations at Γ in cm⁻¹, each with the element that has the largest share of its kinetic energy: 63 (99% Bi), 83 (44% Bi), 128 (46% Sb), 141 (66% O), 148 (99% Bi), 161 (41% O), 166 (63% Bi), 220 (67% O), 223 (82% Sb), 244 (99% O), 266 (98% O), 275 (76% O), 281 (79% O), 288 (73% Sb), 301 (67% Sb), 343 (99% O), 356 (89% O), 386 (88% O), 410 (99% O), 419 (81% O), 437 (100% O), 440 (57% O), 475 (100% O), 486 (100% O), 536 (92% O), 609 (100% O), 631 (100% O), 658 (95% O), 669 (94% O), 714 (95% O), 750 (95% O), 762 (100% O), 835 (100% O). In a polar crystal these are the transverse frequencies.", "Each element's frequency in cm⁻¹, if one of its atoms moved in every primitive cell, all in step, with the other atoms held, as a root mean square over sites and directions: Bi 132, Sb 283 and O 499. The root mean square of all the frequencies at Γ, with the three acoustic ones as zero, is 426 cm⁻¹."]}, "run_times": {"this_calculation": ["Our DFT code, r²SCAN0 DFPT Γ-point phonons with their ground state (12 atoms, 30 k-points): 18 min on 16 vCPUs (Intel Xeon).", "Our DFT code, r²SCAN DFPT Γ-point phonons with their ground state, 2 runs (12 atoms): 7 s (30 k-points) and 11 s (60 k-points) on 16 vCPUs (AMD EPYC).", "Together these used 4.7 vCPU-hours."]}}